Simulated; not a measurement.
{"formula": "AgHg2BS4", "space_group": "Pmn2_1", "property": "large polarons", "method": {"name": "r²SCAN, by Fröhlich's model and Feynman's solution of it, from the band masses, the Born charges and the vibrations at Γ", "program": "dft", "known_error": "In our tests on six simple semiconductors and halides, the electrons' coupling lay within 20% of the value that follows from measurements in five (listed by Devreese, arXiv:cond-mat/0004497) and was half of it in CuCl (whose measured phonon we took from memory), and holes, edges of d or f bands and compounds of Pb, Bi or Po weren't tested."}, "notes": ["Spin–orbit coupling is left out. Where an edge is made of the levels of Hg, other than s levels, it can change that carrier's mass severalfold, and the other values change with the mass.", "Masses are in electron masses, at the polar phonons' energy from each band edge, and α is the Fröhlich coupling. The model leaves out short-range forces, which can trap a carrier whatever its α.", "Here k is in the reciprocal vectors of the cell that is given.", "The remaining notes are on the crystal's structure and ground state.", "r²SCAN puts Cu's and Ag's filled d levels too high, so such a compound's gap is typically 0.6 to 1.1 eV too narrow, and can close."], "caution": "Some of these results are doubtful; see the notes after them.", "values": {"electron_frohlich_coupling": null, "electron_polaron_binding_meV": null, "electron_polaron_mass_m_e": null, "hole_frohlich_coupling": null, "hole_polaron_binding_meV": null, "hole_polaron_mass_m_e": null, "mean_longitudinal_polar_phonon_meV": null}, "structure": {"cell": {"a": 7.796, "b": 6.621, "c": 6.456}, "sites": [["Ag", "2a", 0, 0.148, 0], ["Hg", "4b", 0.2432, 0.2992, 0.4694], ["B", "2a", 0, 0.8108, 0.4944], ["S", "2a", 0, 0.0816, 0.6084], ["S", "2a", 0, 0.8099, 0.1947], ["S", "4b", 0.2088, 0.6784, 0.5848]], "relaxed_in": "r²SCAN", "starting_structure": "a calculated one from the Alexandria database"}, "ground_state": {"method": "r²SCAN", "program": "dft", "energy_above_hull_meV_per_atom": 29, "magnetic_order": "none"}, "notes_on_the_results": {"notes": ["A polar vibration is so soft that the coupling depends on small errors in the forces. The lowest polar one lies at 24 cm⁻¹, and its kinetic energy is 50% Ag, 38% Hg and 11% S. Adding (2.5 meV)² to the square of each vibration's energy changes the coupling by more than our limit of 8%.", "ε∞ is 8.05 and ε₀ is 18.2, and 1/ε∞ − 1/ε₀, as a mean over directions, is 0.0687. The longitudinal polar modes that screen most lie between 4 and 75 meV. One mean stands for them only roughly. Of all this, only ε∞ counts as a value.", "Electrons, at Γ: the conductivity mass is 0.14, and α uses ⟨√m⟩² = 0.14. Summed over the polar modes, α is 0.76, and with a mean phonon of 18 meV the length √(ħ/2mω) is 38.3 Å. The polaron is bound by 14.2 meV, and its mass is 0.16. None of these numbers for the electrons counts as a value, since they rest on that soft vibration.", "Holes, at a point near k = (0.14, 0, 0): the conductivity mass is 1.1, and α uses ⟨√m⟩² = 1.1. Summed over the polar modes, α is 2.15, and with a mean phonon of 18 meV the length √(ħ/2mω) is 13.7 Å. The polaron is bound by 40.6 meV, and its mass is 1.6. Another valley at the zone-boundary point k = (0, 0.5, 0), 0.11 eV further from the gap, is left out. None of these numbers for the holes counts as a value, since they rest on that soft vibration.", "The lowest vibration at Γ, at 19 cm⁻¹, is too near zero to tell whether the crystal would distort.", "With so narrow a calculated gap, ε∞ and a light band's mass can be far off, and the polarons' values with them."]}, "run_times": {"this_property": ["r²SCAN DFPT Γ-point phonons, permittivity and Born charges with their ground state (16 atoms, 72 k-points, 294-point k-mesh for the density and further k-points of its own for the field's response): 2.9 min on 16 vCPUs (AMD EPYC).", "r²SCAN DFPT Γ-point phonons with their ground state (16 atoms, 256 k-points): 3.3 min on 16 vCPUs (AMD EPYC).", "r²SCAN single point with band energies, 2 runs (16 atoms, 72 k-points): 16 s (bands at 56 k-points) and 23 s (bands at 99 k-points) on 16 vCPUs (AMD EPYC).", "r²SCAN single point with band energies, 4 runs (16 atoms, 72 k-points): from 22 s to 26 s (both of those: bands at 4 k-points) on 4 vCPUs (AMD EPYC), summing to 96 s.", "Together these used 1.9 vCPU-hours."]}}